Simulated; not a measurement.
{"formula": "YScO3", "space_group": "P6_3cm", "property": "Seebeck coefficient against doping and temperature", "of": {"carriers": "holes"}, "method": {"name": "Boltzmann equation at a constant relaxation time, on HSE06's bands with spin–orbit coupling, as our own script fitted them to its levels and r²SCAN's", "program": "The DFT code and BoltzTraP2 26.3.1", "known_error": "In our only tests with gaps over 1 eV in r²SCAN, on three oxides and TiCoSb, whose gaps reach 2.2 eV, it fell short of all 14 measured coefficients, typically by a third. Our checks add no k-points between the lines that a note describes, so a value can occasionally be off by several times what they show, above all where many bands cross near an edge, as in a supercell."}, "notes": ["Each mass is that of one parabolic band with as many holes and the same conductivity or Seebeck coefficient.", "The values without an axis are for grains of all orientations side by side.", "While one sign of carrier conducts, the coefficient depends on how the relaxation time changes with energy, and not on its length. The second set of values has scattering in proportion to the density of states, which in doped crystals missed measurements by more, nearly always falling short, and sometimes had the wrong sign.", "Doping only moves the Fermi level in the static crystal's bands, which is crude at 10²¹ per cm³. Phonon drag and polarons are left out, and whether the crystal can be so doped or so heated isn't calculated.", "The remaining notes are on the crystal's structure and ground state.", "The gap in r²SCAN is typically 20 to 30% too narrow, by our tests."], "caution": "Some of these results are doubtful; see the notes after them.", "structure": {"cell": {"a": 6.168, "c": 12.178}, "sites": [["Y", "2a", 0, 0, 0], ["Y", "4b", "1/3", "2/3", 0.0382], ["Sc", "6c", 0.3337, 0, 0.2726], ["O", "2a", 0, 0, 0.2979], ["O", "4b", "1/3", "2/3", 0.2532], ["O", "6c", 0.3081, 0, 0.105], ["O", "6c", 0.3588, 0, 0.4392]], "relaxed_in": "r²SCAN", "starting_structure": "a calculated one from the Materials Project"}, "values": {"net_doping_per_cm3": [1e+18, 1e+19, 1e+20, 1e+21], "seebeck_coefficient_microvolt_per_K": {"300 K": [621, 425, 248, 133], "600 K": [769, 571, 376, 195], "900 K": [824, 625, 428, 234]}, "seebeck_coefficient_with_scattering_by_density_of_states_microvolt_per_K": {"300 K": [508, 311, 127, 15], "600 K": [648, 450, 255, 90], "900 K": [726, 528, 331, 148]}, "seebeck_coefficient_by_axis_microvolt_per_K": {"a": {"300 K": [634, 437, 259, 131], "600 K": [772, 573, 377, 194], "900 K": [827, 628, 431, 238]}, "c": {"300 K": [613, 417, 242, 135], "600 K": [768, 570, 375, 195], "900 K": [null, null, null, null]}}, "conductivity_over_relaxation_time_1e18_per_ohm_m_s": {"300 K": [0.013, 0.13, 1.1, 8.2], "600 K": [0.0073, 0.073, 0.72, 6.2], "900 K": [0.0053, 0.053, 0.52, 4.8]}, "conductivity_over_relaxation_time_by_axis_1e18_per_ohm_m_s": {"a": {"300 K": [0.007, 0.07, 0.65, 4.9], "600 K": [0.0043, 0.042, 0.42, 3.6], "900 K": [0.0031, 0.031, 0.31, 2.8]}, "c": {"300 K": [0.024, 0.24, 2.1, 15], "600 K": [0.014, 0.13, 1.3, 11], "900 K": [null, null, null, null]}}, "fermi_level_below_the_valence_band_top_eV": {"300 K": [-0.11, -0.05, 0.01, 0.09], "600 K": [-0.32, -0.2, -0.08, 0.05], "900 K": [-0.56, -0.38, -0.2, -0.01]}, "conductivity_mass_in_electron_masses": {"300 K": [2.2, 2.2, 2.5, 3.5], "600 K": [3.8, 3.8, 3.9, 4.5], "900 K": [5.4, 5.4, 5.4, 5.9]}, "seebeck_mass_in_electron_masses": {"300 K": [2.7, 2.7, 3.1, 5.2], "600 K": [4.2, 4.2, 4.3, 4.6], "900 K": [4.3, 4.3, 4.3, 4.3]}, "highest_power_factor_over_relaxation_time_1e10_W_per_m_K2_s": {"300 K": 14, "600 K": 24, "900 K": 26}, "doping_at_that_power_factor_per_cm3": {"300 K": 1e+21, "600 K": 1e+21, "900 K": 1e+21}, "seebeck_coefficient_at_that_power_factor_microvolt_per_K": {"300 K": 133, "600 K": 195, "900 K": 234}, "gap_of_these_bands_eV": 4.87}, "ground_state": {"method": "r²SCAN", "program": "dft", "energy_above_hull_meV_per_atom": 24, "magnetic_order": "none"}, "notes_on_the_results": {"notes": ["The bands are r²SCAN's, corrected by a fit to HSE06's own levels at 36 k-points. Near the edges the fit misses a point that is left out of it by about 2 meV, on average.", "The bands have a gap of 4.87 eV, against a gap of 3.67 eV in r²SCAN with spin–orbit coupling.", "The sums count the calculated bands' states within 1.2 eV of the band edges, with BoltzTraP2's limit on the Fermi function's argument (fd._FD_XMAX) set to 60. For the second set, our script finds the mean squared velocity at each energy in bins of 0.005 meV, on up to eight randomly shifted k-meshes.", "BoltzTraP2 interpolated the bands from 91 k-points that symmetry leaves distinct, and misses further points near the edges by about 3 meV. The crystal's lattice planes lie up to 12.2 Å apart, so each k-point near a band edge was put on a line of 12 across the zone, at right angles to those planes. As a check, the sums were repeated with lines of half as many, and with a Fourier series that is smoother from one line to the next, each time with other random shifts. That changes the given tables of Seebeck coefficients and conductivities by 5% or less, with a coefficient's size taken as at least 86 μV/K and at most 500. Any that it changes by over 5%, or doesn't give, is null, as is an axis's coefficient wherever its conductivity is. So is any mass or power factor that rests on one, or itself changes by over 10%, or whose best doping isn't settled.", "The highest power factor is sought among the dopings of 10¹⁷ to 10²¹ per cm³ that give the coefficient the carriers' own sign, and leave the Fermi level within 0.5 eV of the gap. At 300, 600 and 900 K it is still rising at one of those limits.", "The remaining notes are on the crystal's structure and ground state.", "Another structure of this formula, one from the Materials Project in space group Pnma, lies 9 meV per atom below the crystal."]}, "run_times": {"this_property": ["r²SCAN+SOC single point with band energies, 4 runs (30 atoms, 32 k-points): from 22 s (bands at 3 k-points) to 82 s (bands at 47 k-points) on 16 vCPUs (AMD EPYC), summing to 2.9 min.", "Gaussian-process model of a hybrid's correction to the bands, 3 runs: 1 to 2 s each on 4 vCPUs (AMD EPYC), summing to 5 s.", "HSE06+SOC single point with band energies, 5 runs (30 atoms, 18 k-points, bands at 6 k-points, light settings): 5.1 to 6.1 min each on 32 vCPUs (AMD EPYC), summing to 27 min.", "r²SCAN+SOC single point with band energies (30 atoms, 32 k-points, bands at 57 k-points): 2.2 min on 16 vCPUs (Intel Xeon).", "BoltzTraP2, band interpolation and Boltzmann transport, 3 runs (30 atoms, 52 bands): from 58 s (91 irreducible k-points) to 80 s (58 irreducible k-points) on 4 vCPUs (AMD EPYC), summing to 3.5 min.", "Together these used 16 vCPU-hours."]}}